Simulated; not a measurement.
{"formula": "Pt3In0.5Zn0.5", "space_group": "Pm-3m", "property": "random alloy", "of": {"alloy": "Pt3In1-xZnx", "x": 0.5}, "method": {"name": "r²SCAN on a special quasirandom cell of 64 atoms, at 0 K and without the entropy of mixing", "program": "The DFT code, and icet 4.0 for the arrangement", "known_error": "We have no test on such alloys, and in our tests on eight alloys of two metals, the mixing energy missed the measured or fitted one by 17 meV per atom on average, and by 48 in Cu–Au."}, "notes": ["Neither end member was found to have moments, and the cell was calculated without spin.", "The distances are means over each shared site's 12 nearest atoms."], "caution": "Some of these results are doubtful; see the notes after them.", "structure": {"cell": {"a": 3.957}, "sites": [["Pt", "3c", 0, 0.5, 0.5], [{"In": 0.5, "Zn": 0.5}, "1a", 0, 0, 0]], "relaxed_in": "r²SCAN", "starting_structure": "one between the relaxed Pt3In and Pt3Zn, both begun in the structure of Pt3In, which is a measured one from the Crystallography Open Database"}, "values": {"mixing_energy_meV_per_atom": 9.5, "interaction_parameter_eV_per_shared_site": 0.152, "formation_energy_eV_per_atom": -0.389, "density_g_per_cm3": 18.1, "volume_Å3_per_atom": 15.49, "volume_above_vegards_law_percent": 0.2, "mean_nearest_neighbour_distances_Å": {"Pt–In": 2.82, "Pt–Zn": 2.77}}, "ground_state": {"method": "r²SCAN", "program": "dft", "energy_above_hull_meV_per_atom": 9}, "notes_on_the_results": {"notes": ["The mixing energy takes the end members on the cell's own k-points, and would be 9.5 meV per atom with them on their usual meshes. In our tests on small cells of metals, the k-points left errors of up to 4 meV per atom in the mixing energy.", "The structure is the supercell's average, in Pt3In's symmetry, and the atoms lie up to 0.08 Å from its sites. A learned potential took the relaxation's first steps, and DFT finished it.", "The formation energy is relative to fcc Pt, tetragonal In and hcp Zn.", "Another structure of this formula, one from Alexandria in space group P4/mmm, lies 4 meV per atom below the crystal, which counts as a tie, and has nearly the same volume."]}, "run_times": {"this_property": ["r²SCAN single point, 23 runs: from 2 s (4 atoms, 9×9×9 k-mesh, light settings) to 55 s (8 atoms, 216 k-points, spin-polarised, light settings) on 4 vCPUs, summing to 5.6 min.", "r²SCAN single point (64 atoms, 5×5×5 k-mesh): 33 min on 16 vCPUs (AMD EPYC).", "r²SCAN relaxation, 4 runs (4 atoms, 4 steps): from 5 s (686 k-points) to 48 s (3,456 k-points) on 4 vCPUs (AMD EPYC), summing to 80 s.", "r²SCAN relaxation (64 atoms, 48 k-points, 5 steps): 31 min on 16 vCPUs (AMD EPYC).", "r²SCAN single point with band energies, 2 runs (4 atoms, 686 k-points, bands at 140 k-points): 7 to 8 s each on 4 vCPUs (Intel Xeon).", "r²SCAN single point with density of states (4 atoms, 2,000 k-points): 11 s on 4 vCPUs (Intel Xeon).", "r²SCAN+SOC single point with density of states (4 atoms, 2,000 k-points): 18 s on 16 vCPUs (Intel Xeon).", "The learned potential PET-MAD, first guess at the structure, which DFT may not use (4 atoms): 9 s on 4 vCPUs (Intel Xeon).", "The learned potential PET-MAD, relaxations of the shaken end members, with the choice of their supercell (64 atoms): 29 s on 4 vCPUs (Intel Xeon).", "icet and the learned potential PET-MAD, search for a special quasirandom structure, and its relaxation to start DFT from (64 atoms): 25 s on 4 vCPUs (Intel Xeon).", "Together these used 18 vCPU-hours.", "Of these, the runs added for a random alloy's supercell (methods run: r²SCAN, a learned potential) used 17 vCPU-hours.", "A calculation may also rest on runs that weren't added for it.", "Its runs, timed or not, include those on its pure end members."]}}